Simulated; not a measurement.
{"formula": "V4Cr3Pt", "space_group": "P4/mmm", "property": "magnetic ground state among collinear orders", "method": {"name": "r²SCAN", "program": "dft", "known_error": "On metals of V to Ni other than oxides and halides in our tests, it told rightly whether a magnet has a net moment or is an antiferromagnet in 82 of 96, made strong magnets' net moments 14% too large on average, and gave moments to 13 of 22 that have no magnetic order. Its competing phases and elements may have used any of our builds. Put on one zero, their energies agreed within 0.13 meV per atom in nine of ten, but about one magnetic run in fifty ended in another state."}, "notes": ["The moments are spins alone, and a site's is that within a sphere whose radius is about 0.4 of its atom's shortest bond.", "A label such as Cr1 counts that element's sites, in the structure's order.", "The values with spin–orbit coupling rest on a further run, with no atom moved and the spins started along c. All the others leave it out.", "The polarisation is averaged over about 0.1 eV.", "Moments that are too large can reverse the polarisation's sign, as they do in iron.", "r²SCAN puts the magnetic metals Cr, Fe and Co too low in energy beside many of their compounds, so one that has been made can seem unstable, most of all where that element is among its competing phases.", "In our tests r²SCAN made most magnetic metals' net moments too large, a few by over half. A weak moment can be several times too large, and even a large one may not be real."], "caution": "Some of these results are doubtful; see the notes after them.", "values": {"magnetic_order": "ferrimagnetic", "kind_of_order_is_decided_in_this_method": true, "net_moment_μB_per_formula_unit": 0.19, "magnetisation_T": 0.021, "site_moments_μB": {"V": 1.26, "Cr1": -1.74, "Cr2": -1.96, "Cr3": -1.57}, "spin_polarisation_at_fermi_level_percent": 79, "with_spin_orbit": {"sizes_of_spin_moments_μB": {"V": 1.25, "Cr": {"from": 1.55, "to": 1.95}}, "net_spin_moment_μB_per_formula_unit": 0.17}, "without_it_on_the_same_k_points": {"sizes_of_spin_moments_μB": {"V": 1.26, "Cr": {"from": 1.56, "to": 1.97}}, "net_spin_moment_μB_per_formula_unit": 0.19}, "list_of_orders": [{"order": "the ground state's order (spins opposed in all of the Cr1–V pairs at 2.54 Å)", "energy_meV_per_magnetic_atom": 0}, {"order": "no moments", "energy_meV_per_magnetic_atom": 75}]}, "structure": {"cell": {"a": 4.21, "c": 5.973}, "sites": [["V", "4i", 0, 0.5, 0.239], ["Cr", "1a", 0, 0, 0], ["Cr", "1b", 0, 0, 0.5], ["Cr", "1c", 0.5, 0.5, 0], ["Pt", "1d", 0.5, 0.5, 0.5]], "relaxed_in": "r²SCAN", "starting_structure": "a calculated one from the Alexandria database"}, "ground_state": {"method": "r²SCAN", "program": "dft", "energy_above_hull_meV_per_atom": 85}, "notes_on_the_results": {"notes": ["By their coarse meshes of k-points, the list's energies can be several meV off.", "Spins are opposed in all of the Cr1–V pairs at 2.54 Å and in all of the Cr3–V pairs at 2.54 Å.", "This is the lowest state found from 40 collinear starts. The list's distances and energies, per V or Cr atom, are from rougher runs with fewer k-points, on the structure relaxed from parallel spins. Some spins of a parallel start turned over by themselves, so there is no relaxed parallel state to compare with."]}}